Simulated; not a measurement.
{"formula": "Mg(OH)2", "space_group": "P-3m1", "property": "relaxed structure and ground state", "method": {"name": "vdW-DF2", "program": "VASP 6.6.1", "in_general": "The crystal is relaxed with density functional theory in VASP, a plane-wave PAW code, using vdW-DF2, a nonlocal van der Waals functional, with spin. DFT starts from a learned potential's guess (PET-MAD or PET-OMat) where that lies near the starting structure, and from the starting structure too where the guess goes far. A few collinear magnetic orders are tried wherever a moment survives, and the relaxation keeps the starting symmetry unless such an order lowers it. All this is at 0 K, for perfectly ordered crystals, without zero-point energy, spin–orbit coupling or a Hubbard U. VASP gives the energies, forces and stresses, and our own optimiser moves the atoms and the cell, with the stress corrected for the finite cutoff."}, "values": {"volume_Å3_per_atom": 8.77, "density_g_per_cm3": 2.21, "formation_energy_eV_per_atom": -1.893, "band_gap_eV": 4.07, "least_direct_gap_eV": 4.07, "magnetic_order": "none"}, "structure": {"cell": {"a": 3.209, "c": 4.918}, "sites": [["Mg", "1a", 0, 0, 0], ["O", "2d", "1/3", "2/3", 0.2127], ["H", "2d", "1/3", "2/3", 0.4093]], "relaxed_in": "vdW-DF2", "starting_structure": "a measured one from the Crystallography Open Database", "before_relaxation": {"space_group": "P-3m1", "cell": {"a": 3.142, "c": 4.766}, "sites": [["Mg", "1a", 0, 0, 0], ["O", "2d", "1/3", "2/3", 0.2216], ["H", "2d", "1/3", "2/3", 0.4303]]}}, "measured": ["Measured at an unlisted temperature: a = 3.142 Å and c = 4.766 Å (Neues Jahrbuch für Mineralogie. Monatshefte, page 137, 1967; COD 1000054). The relaxed volume is 7.6% larger. In the measured cell, the relaxed fractional coordinates put every atom but H within 0.05 Å of its measured place, and every H within 0.10 Å. A measured place of H is often rough, above all where it was found with X-rays, which hardly see H and put it too near the atom that it is bonded to."], "notes_on_the_results": {"notes": ["Relaxed Mg(OH)₂: space group P-3m1, 5 atoms in the primitive cell, 8.77 Å³ per atom, 2.21 g/cm³", "Neighbours: Mg has 6 O at 2.13 Å [MgO₆ octahedron, angles 82 to 98°]. O has 1 H at 0.97 Å and 3 Mg at 2.13 Å. H has 1 O at 0.97 Å, and faces 3 O at 2.62 Å (O–H···O 135°). The shortest Mg–Mg distance is 3.21 Å.", "The strongest bonds, judged by their lengths, form layers, and the shortest contact between those is H–H at 2.06 Å. Between atoms other than H it is O–O at 3.38 Å.", "Formation energy: −1.893 eV per atom, from hcp Mg (space group P6_3/mmc), O₂ molecules and H₂ molecules.", "Magnetism: no moments survive from a start with parallel spins.", "Band gap (vdW-DF2): 4.07 eV, direct, at Γ."]}, "run_times": {"this_calculation": ["VASP, vdW-DF2 single point (5 atoms, 144 k-points, spin-polarised, light settings): 14 s on 16 vCPUs (AMD EPYC).", "The learned potential PET-OMat, finite-difference Hessian to precondition DFT's relaxation, 2 runs (5 atoms): 9 to 11 s each on 4 vCPUs (AMD EPYC).", "VASP, vdW-DF2 relaxation, 2 runs (5 atoms): 42 s (144 k-points, 5 steps) and 47 s (450 k-points, 3 steps) on 16 vCPUs (AMD EPYC).", "VASP, vdW-DF2 single point with band energies (5 atoms, 240 k-points, bands at 196 k-points): 22 s on 16 vCPUs (AMD EPYC).", "Together these used 35 vCPU-minutes."]}}